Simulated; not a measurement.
{"formula": "La3AgSiSe7", "space_group": "P6_3", "property": "point defect", "of": {"defect": "La on Ag's site"}, "method": {"name": "HSE06 supercell at one k-point, with the atoms held where r²SCAN left them after a search in PBEsol, and corrected for its size", "program": "VASP 6.6.1, with our DFT code for the band gap and the permittivities, and pydefect 0.10.1 for the correction"}, "notes": ["Charges from +2 to 0 were calculated, in a supercell of 48 atoms whose images lie 10.9 Å apart. There, at one mean-value k-point, away from Γ, VASP relaxed ten defect structures with PBEsol, and then, with r²SCAN, the best at each charge that the defect held. A relaxation stops, often at its first step in the second functional, once it is predicted to gain under 4 meV more in the first or 8 meV in the second, and that gain is counted. One that runs out of steps may have up to 50 meV left. The size correction (after Kumagai and Oba) uses a static permittivity of 15.5 to 16.1 by axis.", "VASP then ran HSE06 on four of the defect's structures and on the perfect cell, with the atoms held. Those are the states that were stable in r²SCAN or might become so, with any other spin that lay lowest in PBEsol but that neither of the two could hold, and the hybrid hasn't tested any other charge. The valence-band top is the perfect cell's highest level, moved by r²SCAN's step from its k-point to the true top, and the gap of 2.4 eV is HSE06's by our DFT code.", "Only the nearest neighbours are listed, so longer bonds may be left out.", "The remaining notes are on the crystal's structure and ground state.", "r²SCAN puts Cu's and Ag's filled d levels too high, so such a compound's gap is typically 0.6 to 1.1 eV too narrow, and can close."], "caution": "Some of these results are doubtful; see the notes after them.", "values": {"host_band_gap_eV": 2.36, "stable_charges": null, "transition_levels": [{"charges": "+2/+1", "above_valence_band_eV": null, "below_conduction_band_eV": null}, {"charges": "+1/0", "above_valence_band_eV": null, "below_conduction_band_eV": null}]}, "structure": {"cell": {"a": 10.9, "c": 6.103}, "sites": [["Ag", "2a", 0, 0, 0], ["La", "6c", 0.1247, 0.3578, 0.4606], ["Si", "2b", "1/3", "2/3", 0.8696], ["Se", "2b", "1/3", "2/3", 0.2381], ["Se", "6c", 0.0916, 0.266, 0.9745], ["Se", "6c", 0.1125, 0.5884, 0.7249]], "relaxed_in": "r²SCAN", "starting_structure": "a measured one from the Crystallography Open Database"}, "ground_state": {"method": "r²SCAN", "program": "our DFT code", "energy_above_hull_meV_per_atom": 0, "magnetic_order": "none"}, "notes_on_the_results": {"notes": ["The study in r²SCAN has these doubts. At a charge of +1 the electron settles on La, whose empty 4f levels r²SCAN puts too low, so that charge's energy and levels aren't settled. Whether a charge more negative than +1 is stable isn't known, since that turns on an energy that this method can't give. The hybrid ran only on its structures, so a level beside a charge of +1 isn't settled here either.", "As the Fermi level rises through the gap, the defect's charge seems to go from +2 to +1, then 0. (+2/+1) isn't settled: at a charge of +1, the study in r²SCAN, with self-interaction taken out, traps its electron, and the hybrid binds it less than that study does, and by under 0.6 eV if at all, on a structure from that study. (+1/0) isn't settled: at a charge of +1, the study in r²SCAN, with self-interaction taken out, traps its electron, and the hybrid binds it less than that study does, and by under 0.6 eV if at all, on a structure from that study. It isn't known whether the defect can turn negative.", "Counting from the valence-band top, the study from r²SCAN's energies, in the same gap, has (+2/+1) at 1.95 eV; (+1/0) not settled. That study's energy at a charge of +1 isn't plain r²SCAN's, whose self-interaction tends to spread a carrier. The trapped electron's energy is taken from its orbital, as calculated in the same structure without that carrier. Not all of that study's levels are settled.", "At a charge of +2, it has 6 Se at 2.85 to 3.03 Å and 1 Ag at 3.09 Å, where Ag had 3 Se at 2.56 Å and 2 Ag at 3.05 Å (of which 1 Ag is now 3.67 Å away), and lies 1.1 Å off the site, and one Ag atom has moved 1.1 Å away from the defect's site.", "With self-interaction taken out, the study in r²SCAN traps an electron 0.40 eV from the conduction-band bottom, at a charge of +1. Methods can differ by half an eV or more on such a carrier, even on one structure.", "At a charge of +2 at least one starting structure didn't settle, or rearranged the whole cell, and is left out. Where La has a partly filled d or f shell, its levels are less sure, since its structures and spins come from semilocal functionals, and a hybrid too can misplace such a shell. Much of the conduction-band bottom lies on La, whose 4f levels r²SCAN misplaces, so the defect's levels are less sure than usual.", "These further numbers aren't settled. A state at a charge of +1 isn't counted, since a carrier is bound less than in r²SCAN with its self-interaction taken out. If it is counted, then by HSE06's own states, at +2, +1 and 0, (+2/+1) lies 0.25 eV below the conduction-band bottom, and (+1/0) lies 0.17 eV inside the conduction band. The energy of so spread an electron depends on the cell. At its one k-point, the perfect crystal's lowest empty level lies 0.33 eV above the conduction-band bottom, and the electron gains up to 0.10 eV by exchange with itself.", "The remaining notes are on the crystal's structure and ground state.", "Its volume ends 8% larger than in the measured structure from which it began, which is beyond the usual error."], "on_the_method": {"known_error": "This sort of defect wasn't checked systematically, but donors' levels deeper than 0.1 eV were 0.3 eV from measured ones on average, and anion vacancies' 0.5 eV."}}, "run_times": {"this_property": ["Our DFT code, r²SCAN single point (24 atoms, 36 k-points): 45 s on 4 vCPUs (Intel Xeon).", "Our DFT code, HSE06 single point with band energies (24 atoms, 36 k-points, bands at 2 k-points): 6.8 min on 32 vCPUs (Intel Xeon).", "Our DFT code, r²SCAN single point with band energies (24 atoms, 45 k-points, bands at 4 k-points): 52 s on 4 vCPUs (Intel Xeon).", "Our DFT code, r²SCAN DFPT Γ-point phonons, permittivity and Born charges with their ground state (24 atoms, 45 k-points, further k-points of its own for the field's response): 3.1 min on 16 vCPUs (AMD EPYC).", "pydefect, finite-size charge corrections, 13 runs: 2 to 4 s each on 4 vCPUs (AMD EPYC), summing to 31 s.", "Its runs, timed or not, include those on the perfect crystal, and the semilocal search for the defect's structures."]}}